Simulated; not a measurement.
{"formula": "Ta5N6", "space_group": "P6_3/mcm", "property": "relaxed structure and formation energy", "method": {"name": "r²SCAN", "program": "dft", "known_error": "On compounds other than oxides and halides in our tests, it missed measured formation enthalpies by 0.06 eV per atom and volumes by 1.6% on average. Its competing phases and elements may have used any of our builds. Put on one zero, their energies agreed within 0.13 meV per atom in nine of ten, but about one magnetic run in fifty ended in another state."}, "notes": ["A learned potential took the relaxation's first steps, and DFT finished it. No distortion of lower symmetry was looked for, except any that an order of spins or orbitals brings, so the crystal may be unstable against one.", "The values with spin–orbit coupling rest on a further run, with no atom moved. All the others leave it out.", "The hull is built from a list of measured and predicted phases of these elements, in the same method. Most of those were relaxed by a learned potential and then loosely by DFT, which in a few left the potential's cell as it was.", "In our tests the cohesive energies of 22 transition metals missed by 0.4 eV per atom on average, and a compound carries its elements' errors in proportion.", "The states at the Fermi level are averaged over about 0.1 eV.", "A label such as Ta1 counts that element's sites, in the structure's order.", "The formation energy is relative to bcc Ta and N₂ molecules.", "Our list of phases has no other structure of this formula, so none was compared."], "values": {"formation_energy_eV_per_atom": -1.309, "energy_above_hull_meV_per_atom": 18, "cohesive_energy_eV_per_atom": 7.54, "band_gap_eV": 0.0, "states_at_fermi_level_per_eV_per_atom": 0.35, "unenhanced_sommerfeld_coefficient_mJ_per_K2_per_mol_of_atoms": 0.83, "density_g_per_cm3": 13.53, "volume_Å3_per_atom": 11.03, "magnetic_order": "none", "formation_energy_with_spin_orbit_eV_per_atom": -1.301, "band_gap_with_spin_orbit_eV": 0.0, "states_at_fermi_level_with_spin_orbit_per_eV_per_atom": 0.36, "dimensions_of_bonding": 3, "is_polar": false, "nearest_neighbours_Å": {"Ta–N": 2.13}, "neighbours": {"Ta1": "6 N at 2.13 Å and 9 Ta (3 at 2.99 and 6 at 3.14 Å) [TaN₆ octahedron]", "Ta2": "6 N at 2.19 Å and 10 Ta (2 at 2.91, 4 at 3.04 and 4 at 3.14 Å) [TaN₆ trigonal prism]", "N": "5 Ta (2 at 2.13 and 3 at 2.19 Å)"}, "lowest_mixture_of_other_formulas": [{"formula": "TaN", "space_group": "P-62m", "share_of_atoms": 0.636, "formation_energy_eV_per_atom": -1.359, "structure_is_from": "the Materials Project"}, {"formula": "Ta3N5", "space_group": "Cmcm", "share_of_atoms": 0.364, "formation_energy_eV_per_atom": -1.274, "structure_is_from": "the Materials Project"}], "energy_above_that_mixture_meV_per_atom": 18}, "measured": ["Measured at an unlisted temperature: a = 5.176 Å and c = 10.353 Å (Revue Internationale des Hautes Temperatures et des Refractaires 6, 181, 1969; COD 1542116). The relaxed volume is 1.0% larger. In the measured cell, the relaxed fractional coordinates put every atom within 0.04 Å of its measured place.", "Measured: volume 10.92 Å³/atom (diffraction)."], "structure": {"cell": {"a": 5.185, "c": 10.421}, "sites": [["Ta", "4d", "1/3", "2/3", 0], ["Ta", "6g", 0.3241, 0, 0.25], ["N", "12k", 0.3414, 0, 0.6214]], "relaxed_in": "r²SCAN", "before_relaxation": {"source": "a measured one from the Crystallography Open Database", "space_group": "P6_3/mcm", "cell": {"a": 5.176, "c": 10.353}, "sites": [["Ta", "4d", "1/3", "2/3", 0], ["Ta", "6g", 0.32, 0, 0.25], ["N", "12k", 0.34, 0, 0.625]]}}, "notes_on_the_results": {"notes": ["Through its 6 N, Ta1 shares edges with 9 Ta, and corners with 6 Ta (Ta–N–Ta 177°). Through its 6 N, Ta2 shares edges with 10 Ta, and corners with 4 Ta (Ta–N–Ta 177°).", "The relaxed crystal is itself among the listed phases, one from the Materials Project, and the Materials Project or the COD lists a sample in its space group.", "No lower state came from starting with parallel or opposed spins."]}, "run_times": {"relaxation_and_ground_state": ["The learned potential PET-MAD, first guess at the structure, which DFT may not use (22 atoms): 11 s on 4 vCPUs (Intel Xeon).", "r²SCAN single point, 9 runs: from 10 s (22 atoms, 192 k-points, light settings) to 83 s (44 atoms, 98 k-points, spin-polarised, light settings) on 4 vCPUs, summing to 3.7 min.", "r²SCAN single point, 2 runs (22 atoms, 196 k-points, spin-polarised, light settings): 9 to 14 s each on 16 vCPUs.", "r²SCAN single point (44 atoms, 96 k-points, spin-polarised, light settings): 4 s on one H100 GPU.", "r²SCAN relaxation (22 atoms, 196 k-points, 6 steps): 51 s on 4 vCPUs (Intel Xeon Platinum 8259CL).", "r²SCAN single point with band energies (22 atoms, 256 k-points, bands at 108 k-points): 10 s on 16 vCPUs (AMD EPYC).", "r²SCAN single point with density of states (22 atoms, 108 k-points, 864-point k-mesh for the density of states): 21 s on 4 vCPUs (Intel Xeon 6975P-C).", "r²SCAN+SOC single point with density of states (22 atoms, 108 k-points, 864-point k-mesh for the density of states): 33 s on 16 vCPUs (AMD EPYC).", "Together these used 38 vCPU-minutes and 4 s of an H100."]}}